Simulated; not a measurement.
{"formula": "La6CoPtIn2", "space_group": "P-1", "property": "electric field gradients and quadrupole couplings", "method": {"name": "r²SCAN", "program": "dft", "known_error": "These runs use's own PAW data, which differ from the ground state's."}, "notes": ["The gradients are for atoms at rest. Vzz is the tensor's principal value of largest size. A coupling is the size of eQVzz/h, for the isotope's tabulated quadrupole moment Q (Stone, IAEA, INDC(NDS)-0833, 2021). A site's number counts its element's sites in the structure's order.", "Spin–orbit coupling is left out, which can move the gradients at and beside Pt and In. In our tests it moved some heavy elements' by next to nothing, and Bi's in Bi₂Se₃ by over half.", "We haven't compared a gradient at Pt with measurement, so the known error doesn't cover it.", "The remaining notes are on the crystal's structure and ground state.", "r²SCAN puts the magnetic metals Cr, Fe and Co too low in energy beside many of their compounds, so one that has been made can seem unstable, most of all where that element is among its competing phases."], "caution": "Some of these results are doubtful; see the notes after them.", "values": {"sites": {"La1": {"Vzz_1e21_V_per_m2": -8.08, "asymmetry": 0.8, "isotope": "139La", "quadrupole_coupling_size_MHz": 40.2, "highest_NQR_line_MHz": 8.03}, "La2": {"Vzz_1e21_V_per_m2": -8.74, "asymmetry": 0.34, "isotope": "139La", "quadrupole_coupling_size_MHz": 43.5, "highest_NQR_line_MHz": 9.21}, "La3": {"Vzz_1e21_V_per_m2": 7.44, "asymmetry": 0.84, "isotope": "139La", "quadrupole_coupling_size_MHz": 37.1, "highest_NQR_line_MHz": 7.34}, "Co": {"Vzz_1e21_V_per_m2": -14.2, "asymmetry": 0.17, "isotope": "59Co", "quadrupole_coupling_size_MHz": 144, "highest_NQR_line_MHz": 30.8}, "Pt": {"Vzz_1e21_V_per_m2": 11.2, "asymmetry": 0.32, "Vzz_axis": "at 20° to its shortest bond (to La)"}, "In": {"Vzz_1e21_V_per_m2": -3.59, "asymmetry": 0.52, "isotope": "115In", "quadrupole_coupling_size_MHz": 67.0, "highest_NQR_line_MHz": 10.9}}}, "structure": {"cell": {"a": 7.531, "b": 7.665, "c": 7.847, "alpha": 121.5, "beta": 116.82, "gamma": 90.16}, "sites": [["La", "2i", 0.1696, 0.6932, 0.9052], ["La", "2i", 0.2543, 0.1702, 0.5012], ["La", "2i", 0.297, 0.2495, 0.078], ["Co", "1a", 0, 0, 0], ["Pt", "1e", 0.5, 0.5, 0], ["In", "2i", 0.2602, 0.745, 0.5177]], "relaxed_in": "r²SCAN", "starting_structure": "a calculated one from the Alexandria database"}, "ground_state": {"method": "r²SCAN", "program": "dft", "energy_above_hull_meV_per_atom": 98, "magnetic_order": "none"}, "notes_on_the_results": {"notes": ["By Löwdin's projections in the DFT code, Pt's d orbitals hold 8.93 electrons, and dxy + dx²−y² − (dxz + dyz)/2 − dz² is −0.01, with z along the axis of Vzz. These counts move charge from anions to cations, so they compare only between sites with like neighbours, and to about 0.03 electron. A positive imbalance makes Vzz more positive, but uneven p orbitals, which aren't counted, often outweigh it.", "The gradient at Pt is what is left of large parts that cancel.", "At La1, La2, La3, Co and In, a coarser mesh of k-points may change the gradient by up to a quarter, or by 0.04 × 10²¹ V/m² where it is small.", "Where the asymmetry is near 1, Vzz's sign and axis say little.", "The remaining notes are on the crystal's structure and ground state.", "The crystal's relaxation moved far from the starting structure."]}, "run_times": {"this_property": ["r²SCAN single point with electric field gradients (10 atoms, 1,210 k-points): 2.2 min on 16 vCPUs (Intel Xeon).", "r²SCAN single point with electric field gradients on a coarser k-mesh as a check (10 atoms, 576 k-points): 68 s on 16 vCPUs (Intel Xeon).", "r²SCAN single point (10 atoms, 294 k-points): 83 s on 16 vCPUs (Intel Xeon).", "Together these used 76 vCPU-minutes."]}}